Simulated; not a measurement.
{"formula": "Na2CaPuO4", "space_group": "P2/m", "property": "band gap", "method": {"name": "HSE06, without phonons or spin–orbit coupling", "program": "dft", "known_error": "We have no test on such magnets, and in our tests on four magnetic dioxides of actinides HSE06 missed the measured gap by 0.3 eV on average."}, "notes": ["Whether the gap is direct is judged in the zone of the magnetic cell, which is twice as large as the crystal's primitive cell and folds its bands.", "Spin–orbit coupling, which is left out, splits a partly filled f shell, and may change this gap markedly.", "The remaining notes are on the crystal's structure and ground state.", "A partly filled 5f shell has several states in r²SCAN, and a calculation can end in one that is up to 0.1 eV per atom above the lowest, with another gap and another ranking of the magnetic orders.", "r²SCAN puts the filled 5f levels of plutonium too high and the empty ones too low, so the real gap may be much wider than r²SCAN's, as it was by 1.5 to 2 eV in our tests of three dioxides.", "r²SCAN can choose the wrong magnetic order, or give one to a crystal that really has none."], "caution": "The crystal's structure or ground state is in some doubt; see the notes after the results.", "structure": {"cell": {"a": 5.8, "b": 3.467, "c": 5.891, "beta": 109.11}, "sites": [["Na", "1a", 0, 0, 0], ["Na", "1f", 0, 0.5, 0.5], ["Ca", "1e", 0.5, 0.5, 0], ["Pu", "1g", 0.5, 0, 0.5], ["O", "2m", 0.2875, 0, 0.7421], ["O", "2n", 0.2816, 0.5, 0.2735]], "relaxed_in": "r²SCAN", "starting_structure": "a calculated one from the Alexandria database"}, "values": {"band_gap_eV": 3.46, "gap_type": "indirect", "least_direct_gap_eV": 3.52, "band_gap_with_spin_orbit_eV": null}, "ground_state": {"method": "r²SCAN", "program": "dft", "energy_above_hull_meV_per_atom": 3, "band_gap_eV": 1.42, "band_gap_with_spin_orbit_eV": 1.21, "magnetic_order": "antiferromagnetic"}, "notes_on_the_results": {"notes": ["HSE06 with spin–orbit coupling isn't set up here for magnets. The change that the coupling makes in r²SCAN would leave a gap of 3.25 eV, but what it does to this partly filled shell there needn't hold in HSE06.", "The remaining notes are on the crystal's structure and ground state.", "The ground state's moments on plutonium are the spins alone, without the orbital moments that spin–orbit coupling brings. The real moments on plutonium, and their order, may be quite different, or they may vanish."]}, "run_times": {"this_property": ["HSE06 single point with band energies, 2 runs (16 atoms, 3×3×3 k-mesh, bands at 5 k-points, spin-polarised): 3.0 to 4.1 min each on 16 vCPUs (Intel Xeon).", "PBEsol+U single point, 2 runs (16 atoms, 16 k-points, spin-polarised): 8 s each on 4 vCPUs (Intel Xeon).", "PBEsol+U search for the lowest filling of the orbitals (16 atoms, 16 k-points, spin-polarised, light settings): 42 s on 4 vCPUs (Intel Xeon).", "Together these used 2.0 vCPU-hours."]}}